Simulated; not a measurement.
{"formula": "Sc2CuAl", "space_group": "P4/mmm", "property": "surface energy and work function", "of": {"face": "(0 0 1)", "terminations": ["Sc, with Cu at 1.60 Å beneath it as cut", "Al, with Sc at 1.86 Å beneath it as cut"]}, "method": {"name": "r²SCAN on a slab", "program": "dft", "known_error": "In our r²SCAN tests, work functions were 0.2 eV too low on average and up to 0.7 (37 faces of 16 crystals), and five elements' mean surface energies within 21% of measurement; compounds' are untested."}, "notes": ["The surface stress is rough: in our test on one face of a metal, it went from 0.8 to 1.9 N/m with the mesh and the thickness.", "The cut breaks 37.9 Sc–Al (2.95 Å) bonds per nm², for the two new faces together.", "The slab's two sides differ, so its energy and stress are their means, and any pair of numbers is in the order of the terminations.", "The slab is bare and stoichiometric. A learned potential (PET-OMat) chose its cut and starting positions, from which r²SCAN relaxed it, with its middle held. A reconstruction may have been missed, and no other thickness was tried."], "caution": "The crystal's structure or ground state is in some doubt; see the notes after the results.", "structure": {"cell": {"a": 3.247, "c": 6.915}, "sites": [["Sc", "2g", 0, 0, 0.2313], ["Cu", "1c", 0.5, 0.5, 0], ["Al", "1d", 0.5, 0.5, 0.5]], "relaxed_in": "r²SCAN", "starting_structure": "a calculated one from the Alexandria database", "slab": {"atoms": 8, "thickness_A": 13.8, "surface_cell": {"a": 3.25, "b": 3.25, "gamma": 90.0}}}, "values": {"mean_surface_energy_J_per_m2": 1.73, "work_function_eV": [3.51, 3.89], "mean_tensile_surface_stress_averaged_over_directions_N_per_m": 1.2, "outer_atoms_move_out_from_slab_middle_A": [{"Sc": -0.06}, {"Al": -0.11}]}, "ground_state": {"method": "r²SCAN", "program": "dft", "energy_above_hull_meV_per_atom": 13, "magnetic_order": "none"}, "notes_on_the_results": {"notes": ["Another cut of this face gives 1.81 J/m², as the mean of its two sides.", "The remaining notes are on the crystal's structure and ground state.", "Learned potentials relaxed some other structures of this formula and put them higher, and DFT didn't calculate them, so one may still be lower."]}, "run_times": {"this_property": ["The learned potential PET-OMat, first guess at the structure, which DFT may not use (4 atoms): 10 s on 4 vCPUs (AMD EPYC).", "The learned potential PET-OMat, screening and relaxations of candidate slabs, 3 runs (at most 112 atoms): from 28 s (1 face) to 2.4 min (14 faces) on 16 vCPUs, summing to 3.5 min.", "r²SCAN relaxation in a fixed cell, 3 runs (cell with vacuum): from 40 s (28 atoms, 48 k-points, 5 steps) to 64 s (40 atoms, 36 k-points, 5 steps) on 16 vCPUs (AMD EPYC), summing to 2.4 min.", "r²SCAN relaxation in a fixed cell, 2 runs (8 atoms, 144 k-points, cell with vacuum, 4 steps): 18 to 19 s each on 4 vCPUs (AMD EPYC).", "r²SCAN single point, 3 runs (cell with vacuum): from 21 s (28 atoms, 96 k-points) to 93 s (40 atoms, 68 k-points) on 16 vCPUs (AMD EPYC), summing to 3.0 min.", "r²SCAN single point, 6 runs: from 10 s (4 atoms, 2,890 k-points) to 32 s (4 atoms, 2,784 k-points) on 4 vCPUs, summing to 2.0 min.", "Together these used 2.5 vCPU-hours.", "These runs were for 5 cuts of its faces together."]}}